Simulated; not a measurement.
{"formula": "Nb2O5", "space_group": "C2/c", "property": "Seebeck coefficient against doping and temperature", "of": {"carriers": "holes"}, "method": {"name": "Boltzmann equation at a constant relaxation time, on HSE06's bands with spin–orbit coupling, as our own script fitted them to its levels and r²SCAN's", "program": "The DFT code and BoltzTraP2 26.3.1", "known_error": "In our only tests with gaps over 1 eV in r²SCAN, on three oxides and TiCoSb, whose gaps reach 2.2 eV, it fell short of all 14 measured coefficients, typically by a third."}, "notes": ["BoltzTraP2 interpolated the bands from 338 k-points that symmetry leaves distinct, and misses further points near the edges by about 2 meV.", "Each mass is that of one parabolic band with as many holes and the same conductivity or Seebeck coefficient.", "The values without an axis are for grains of all orientations side by side. In so low a symmetry the axes are the conductivity's principal ones, which are found anew at each doping and temperature.", "While one sign of carrier conducts, the coefficient depends on how the relaxation time changes with energy, and not on its length. The second set of values has scattering in proportion to the density of states, which in doped crystals missed measurements by more, nearly always falling short, and sometimes had the wrong sign.", "Doping only moves the Fermi level in the static crystal's bands, which is crude at 10²¹ per cm³. Phonon drag and polarons are left out, and whether the crystal can be so doped or so heated isn't calculated.", "The remaining notes are on the crystal's structure and ground state.", "In a wide-gap oxide of Ti, V, Nb, Ta, Mo or W, the gap in r²SCAN is typically 0 to 15% below the measured edge of absorption, by our tests."], "caution": "Some of these results are doubtful; see the notes after them.", "structure": {"cell": {"a": 12.795, "b": 4.893, "c": 5.578, "beta": 104.56}, "sites": [["Nb", "8f", 0.1403, 0.2423, 0.251], ["O", "4e", 0, 0.1057, 0.25], ["O", "8f", 0.1099, 0.4453, 0.9733], ["O", "8f", 0.2055, 0.07, 0.628]], "relaxed_in": "r²SCAN", "starting_structure": "a measured one from the Crystallography Open Database"}, "values": {"net_doping_per_cm3": [1e+18, 1e+19, 1e+20, 1e+21], "seebeck_coefficient_microvolt_per_K": {"300 K": [663, 465, 269, 100], "600 K": [747, 549, 351, 165], "900 K": [802, 604, 406, 216]}, "seebeck_coefficient_with_scattering_by_density_of_states_microvolt_per_K": {"300 K": [618, 420, 225, 69], "600 K": [699, 500, 304, 119], "900 K": [745, 547, 349, 157]}, "seebeck_coefficient_by_axis_microvolt_per_K": {"best conducting": {"300 K": [664, 466, 271, 100], "600 K": [744, 545, 348, 158], "900 K": [791, 593, 395, 202]}, "second": {"300 K": [679, 481, 286, 116], "600 K": [761, 563, 366, 173], "900 K": [808, 610, 412, 218]}, "third": {"300 K": [631, 432, 232, 44], "600 K": [726, 528, 333, 176], "900 K": [835, 637, 441, 269]}}, "conductivity_over_relaxation_time_1e18_per_ohm_m_s": {"300 K": [0.0086, 0.086, 0.85, 7.6], "600 K": [0.0073, 0.073, 0.73, 6.7], "900 K": [0.0062, 0.062, 0.61, 5.7]}, "conductivity_over_relaxation_time_by_axis_1e18_per_ohm_m_s": {"best conducting": {"300 K": [0.015, 0.15, 1.5, 14], "600 K": [0.013, 0.13, 1.3, 12], "900 K": [0.01, 0.1, 1.0, 9.5]}, "second": {"300 K": [0.0067, 0.067, 0.67, 7.0], "600 K": [0.0066, 0.066, 0.66, 6.4], "900 K": [0.0058, 0.058, 0.58, 5.5]}, "third": {"300 K": [0.0041, 0.041, 0.4, 2.2], "600 K": [0.0026, 0.026, 0.25, 2.0], "900 K": [0.0023, 0.023, 0.22, 2.1]}}, "fermi_level_below_the_valence_band_top_eV": {"300 K": [-0.14, -0.08, -0.02, 0.08], "600 K": [-0.33, -0.21, -0.09, 0.05], "900 K": [-0.55, -0.37, -0.19, 0.0]}, "conductivity_mass_in_electron_masses": {"300 K": [3.3, 3.3, 3.3, 3.7], "600 K": [3.8, 3.8, 3.9, 4.2], "900 K": [4.6, 4.6, 4.6, 4.9]}, "seebeck_mass_in_electron_masses": {"300 K": [3.7, 3.7, 3.7, 3.6], "600 K": [3.6, 3.6, 3.6, 3.5], "900 K": [3.6, 3.6, 3.6, 3.7]}, "highest_power_factor_over_relaxation_time_1e10_W_per_m_K2_s": {"300 K": 8.4, "600 K": 18, "900 K": 27}, "doping_at_that_power_factor_per_cm3": {"300 K": 4e+20, "600 K": 1e+21, "900 K": 1e+21}, "seebeck_coefficient_at_that_power_factor_microvolt_per_K": {"300 K": 152, "600 K": 165, "900 K": 216}, "gap_of_these_bands_eV": 4.07}, "ground_state": {"method": "r²SCAN", "program": "dft", "energy_above_hull_meV_per_atom": 0, "magnetic_order": "none"}, "notes_on_the_results": {"notes": ["The bands are r²SCAN's, corrected by a fit to HSE06's own levels at 42 k-points. Near the edges the fit misses a point that is left out of it by about 4 meV, on average.", "The bands have a gap of 4.07 eV, against a gap of 3.05 eV in r²SCAN with spin–orbit coupling.", "Within 0.3 eV of their top, the valence bands have maxima at Γ (one valley) and at the zone-boundary point k = (1, 0, 0) (one valley, 0.24 eV lower). Here k is in the reciprocal axes of the conventional cell. Valleys with a barrier of under 15 meV between them count as one.", "The highest power factor is sought among the dopings of 10¹⁷ to 10²¹ per cm³ that give the coefficient the carriers' own sign, and leave the Fermi level within 0.5 eV of the gap. At 600 and 900 K it is still rising at one of those limits."]}, "run_times": {"this_property": ["r²SCAN+SOC single point with band energies, 6 runs (14 atoms, 60 k-points): from 20 s (bands at 13 k-points) to 1.8 min (bands at 116 k-points) on 16 vCPUs, summing to 5.7 min.", "Gaussian-process model of a hybrid's correction to the bands, 3 runs: 2 to 3 s each on 4 vCPUs (Intel Xeon), summing to 7 s.", "HSE06+SOC single point with band energies, 2 runs (14 atoms, 30 k-points, light settings): 4.4 min (bands at 12 k-points) and 6.5 min (bands at 18 k-points) on 16 vCPUs (AMD EPYC).", "BoltzTraP2, band interpolation and Boltzmann transport (14 atoms, 13 bands, 338 irreducible k-points): 8 s on 4 vCPUs (Intel Xeon).", "BoltzTraP2, band interpolation and search for valleys (14 atoms, 13 bands, 338 irreducible k-points): 4 s on 4 vCPUs (Intel Xeon).", "Together these used 4.4 vCPU-hours."]}}